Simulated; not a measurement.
{"formula": "AgTiTeO6", "space_group": "C2/c", "property": "lattice thermal conductivity", "of": {"temperature_K": 300}, "method": {"name": "the phonons' Boltzmann equation with three-phonon, four-phonon and isotope scattering but none by spins, and wave-like tunnelling between branches, on forces from r²SCAN", "program": "The DFT code, phono3py 4.13 and FourPhonon 1.3, with our own scripts for the force constants", "known_error": "In our test of r²SCAN near 300 K on 44 crystals that are bonded in three dimensions, it lay typically 13% above single crystals' measured values and 50% above polycrystals', and one in ten was off by a factor of 2. None of those was a metal or a magnet, or held hydrogen."}, "notes": ["The crystal is taken as perfectly ordered, and any mixing of its elements on one kind of site, as in a solid solution, would usually lower the conductivity, and greatly if their masses differ widely.", "The conductivity is a mean over directions, for the perfect lattice as it is at 0 K, whether or not that survives to this temperature.", "The force constants were fitted to the forces in 40 randomly displaced supercells, with Born charges found by perturbation theory with PBEsol+U, on the crystal as relaxed in that, with a U of 5 eV on Ag.", "The forces are those of the antiferromagnetic state that was calculated, at 0 K. Heat that the spins carry is left out, and so is their scattering of phonons. That scattering would lower the lattice's part, above all where the spins are disordered. In our test at 300 K, MnF₂, MnO and MnTe, and NiO and Fe₂O₃ with a U, came out at 0.7 to 1.4 times their measured conductivities, but Cr₂O₃ at 3.4 times.", "The strongest bonds set the cubic forces' share, which says little of a loosely held atom.", "The carriers' medians are weighted by the heat that each mode carries, and that of the free path needn't be the product of the other two. These medians follow whichever modes still carry the heat, so more scattering can raise them.", "The carriers' speed along a direction is only its part that way, and the figures that name no direction are of the mean.", "Branches are counted from the lowest at each wavevector.", "The phonons' mesh has 350 wavevectors, and a listed mode's share of the heat is that of all its equivalent wavevectors together. The modes nearest Γ also stand for the longer waves that the mesh misses, so their shares, and those of the lowest frequencies, depend on the mesh.", "Tunnelling between branches is in the conductivity, and is left out of the shares of the heat and of the medians.", "An element's sites are numbered in the order in which the structure lists them.", "The heat capacity and the diffusivity too are the vibrations' alone.", "Wavevectors q are in the reciprocal axes of the conventional cell.", "The values leave out spin–orbit coupling.", "The remaining notes are on the crystal's structure and ground state.", "r²SCAN can choose the wrong magnetic order, or give one to a crystal that really has none."], "caution": "The crystal's structure or ground state is in some doubt; see the notes after the results.", "structure": {"cell": {"a": 5.06, "b": 9.23, "c": 9.566, "beta": 92.05}, "sites": [["Ag", "4a", 0, 0, 0], ["Ti", "4e", 0, 0.3036, 0.25], ["Te", "4e", 0, 0.6323, 0.25], ["O", "8f", 0.1462, 0.472, 0.3573], ["O", "8f", 0.193, 0.1524, 0.3649], ["O", "8f", 0.1943, 0.2274, 0.8571]], "relaxed_in": "r²SCAN", "starting_structure": "a calculated one from the Alexandria database"}, "values": {"conductivity_W_per_m_K": 6.6, "conductivity_by_axis_W_per_m_K": {"a": 8.6, "b": 7.4, "c": 3.6}, "isotopically_pure_conductivity_W_per_m_K": 6.6, "conductivity_in_100_nm_grains_W_per_m_K": 4.4, "conductivity_by_axis_within_one_100_nm_grain_W_per_m_K": {"a": 5.9, "b": 4.7, "c": 2.6}, "frequency_below_which_heat_is_carried_in_100_nm_grains_cm-1": {"50%": 74, "90%": 197}, "percent_of_heat_by_the_lowest_three_branches_in_100_nm_grains": 52, "lattice_thermal_diffusivity_mm2_per_s": 2.6, "isochoric_heat_capacity_MJ_per_m3_K": 2.49, "heat_carriers": {"median_free_path_nm": 40, "median_speed_km_per_s": 2.5, "median_lifetime_ps": 15, "percent_of_heat_capacity_that_carries_half_the_heat": 1.2}, "heat_carriers_along_the_best_direction": {"median_speed_km_per_s": 2.1, "median_lifetime_ps": 13, "percent_of_heat_capacity_that_carries_half_the_heat": 0.89}, "heat_carriers_along_the_worst_direction": {"median_speed_km_per_s": 1.4, "median_lifetime_ps": 16, "percent_of_heat_capacity_that_carries_half_the_heat": 0.69}, "frequency_below_which_heat_is_carried_cm-1": {"50%": 60, "90%": 155}, "percent_of_heat_by_frequency_cm-1": {"0 to 50": 39, "50 to 100": 39, "100 to 150": 11, "150 to 200": 4, "200 to 250": 1, "250 to 300": 2, "over 300": 4}, "percent_of_heat_by_branch": {"1": 22, "2": 25, "3": 18, "4": 8, "5": 5, "6": 3, "7 to 54": 20}, "modes_that_carry_the_most_heat": [{"branch": 3, "at": "q = (0, 1/5, 0)", "equivalent_wavevectors": 2, "frequency_cm-1": 41, "speed_km_per_s": 5.4, "lifetime_ps": 52, "percent_of_heat": 4.2}, {"branch": 2, "at": "q = (1/7, 0, 0)", "equivalent_wavevectors": 2, "frequency_cm-1": 30, "speed_km_per_s": 3.3, "lifetime_ps": 71, "percent_of_heat": 3.0}, {"branch": 3, "at": "q = (0, 1/5, 1/5)", "equivalent_wavevectors": 4, "frequency_cm-1": 45, "speed_km_per_s": 4.7, "lifetime_ps": 27, "percent_of_heat": 3.0}, {"branch": 2, "at": "q = (0, 1/5, 0)", "equivalent_wavevectors": 2, "frequency_cm-1": 22, "speed_km_per_s": 2.9, "lifetime_ps": 100, "percent_of_heat": 2.4}, {"branch": 2, "at": "q = (0, 1/5, 1/5)", "equivalent_wavevectors": 4, "frequency_cm-1": 30, "speed_km_per_s": 3.0, "lifetime_ps": 46, "percent_of_heat": 2.0}, {"branch": 3, "at": "q = (1/7, 0, 0)", "equivalent_wavevectors": 2, "frequency_cm-1": 59, "speed_km_per_s": 4.7, "lifetime_ps": 19, "percent_of_heat": 1.7}, {"branch": 1, "at": "q = (1/7, 0, 1/5)", "equivalent_wavevectors": 2, "frequency_cm-1": 33, "speed_km_per_s": 2.9, "lifetime_ps": 71, "percent_of_heat": 1.7}, {"branch": 2, "at": "q = (1/7, 1/5, 0)", "equivalent_wavevectors": 4, "frequency_cm-1": 36, "speed_km_per_s": 3.0, "lifetime_ps": 28, "percent_of_heat": 1.4}], "heat_capacity_weighted_anharmonic_linewidth_percent_of_frequency": 1.6, "cubic_forces_at_classical_thermal_displacements_percent_of_harmonic": 15, "four_phonon_percent_of_heat_carrying_phonons_scattering": 8, "tunnelling_percent_of_conductivity": 4}, "ground_state": {"method": "r²SCAN", "program": "dft", "energy_above_hull_meV_per_atom": 28, "magnetic_order": "antiferromagnetic"}, "notes_on_the_results": {"notes": ["The conductivity would be 10% higher without four-phonon scattering, and 1% lower in the relaxation-time approximation.", "Our own correction for the longest sound waves, which phono3py's mesh samples poorly, gives 13% of the conductivity.", "The grains' walls are taken to scatter every phonon. The conductivity in grains includes 0.26 W/(m K) of tunnelling, which was calculated again with the walls' scattering added to the modes' widths. The values by axis within one grain include tunnelling.", "Tunnelling isn't calculated again for the mean values without four-phonon scattering and with one isotope of each element, but is held at 0.25 W/(m K).", "By the fitted force constants, the lowest optical mode at Γ is 66 cm⁻¹, moving the atoms mostly along a, with 44% of its kinetic energy on Te, 36% on O (13% on O3 and 12% on O1) and 19% on Ti; and the lowest mode of the waves that double the cell, at q = (0, 0, 1/2), is 31 cm⁻¹, with 38% of its kinetic energy on Te, 28% on O (10% on O3), 19% on Ag and 15% on Ti. Under 40 cm⁻¹ the fit can be off by tens of cm⁻¹, and can hide a weak instability. A mode can be low because its atoms are heavy, so these shares needn't show which atom is held most loosely.", "A separate calculation of its harmonic spectrum, by frozen waves, found no imaginary mode at its own wavevectors.", "The remaining notes are on the crystal's structure and ground state.", "The crystal's relaxation began in space group P-31c with 18 atoms in the primitive cell, and didn't keep that symmetry.", "Against the structure on which the magnetic orders were first compared, the lowest one's relaxation strains the crystal by up to 3.1% and shifts atoms by up to 0.38 Å.", "Without a U, the gap in r²SCAN of a compound with moments on an open d shell can be several times too narrow."]}, "run_times": {"this_property": ["Drawing of randomly displaced supercells: 3 s on 4 vCPUs (AMD EPYC).", "r²SCAN single point, 44 runs (spin-polarised): from 52 s (144 atoms, 4 k-points) to 3.3 min (180 atoms, 9 k-points) on 16 vCPUs (AMD EPYC), summing to 62 min.", "PBEsol+U single point, 2 runs (36 atoms, 24 k-points, spin-polarised): 40 to 46 s each on 4 vCPUs (AMD EPYC).", "PBEsol+U single point, 2 runs (36 atoms, spin-polarised): 28 s (90 k-points) and 34 s (96 k-points) on 16 vCPUs (AMD EPYC).", "PBEsol+U search for the lowest filling of the orbitals (36 atoms, 6 k-points, spin-polarised, light settings): 18 s on 4 vCPUs (AMD EPYC).", "PBEsol+U relaxation (36 atoms, 54 k-points, spin-polarised, 7 steps): 47 s on 16 vCPUs (AMD EPYC).", "PBEsol+U single point with band energies, 3 runs (36 atoms, 90 k-points, spin-polarised): from 50 s (bands at 53 k-points) to 82 s (bands at 122 k-points) on 16 vCPUs (AMD EPYC), summing to 3.3 min.", "PBEsol+U DFPT permittivity and Born charges with their ground state (36 atoms, 90 k-points, further k-points of its own for the field's response, spin-polarised): 7.2 min on 16 vCPUs (AMD EPYC).", "phono3py and FourPhonon, phonon Boltzmann transport with three-phonon scattering and randomly sampled four-phonon processes, after a fit of force constants to given forces (18 atoms, 350 three-phonon q-points): 4.5 min on 16 vCPUs (Intel Xeon).", "Together these used 21 vCPU-hours."]}}